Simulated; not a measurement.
{"formula": "BaCo2S3", "space_group": "Cmcm", "property": "orbital make-up of the electronic states", "method": {"name": "r²SCAN, with Löwdin's projections of the states", "program": "our DFT code", "known_error": "In our tests on 61 crystals, our DFT code and VASP agreed within 0.05 eV on a centre and 1 point on a share nine times in ten, but another choice of orbitals often changes a share by 10 to 60% of itself, and typically moves a centre by 0.1 eV, or by 0.3 for an early metal's d and 0.7 for a metal's p."}, "notes": ["Our DFT code projects the states on free atoms' orbitals, made orthogonal by Löwdin's method, and our own script averages over energy, so counts and shares are approximate.", "A shell's centre is the mean energy of the middle 80% of its filled states, over all its element's atoms, and its marks are the means around their 10% and 90% points. Its count includes its share of the bonds, so a formally empty shell has one too.", "Energies are from the valence-band top, and states are counted down to −12 eV, or −17 for Ba 5p and S 3p. A shell may have gaps between its marks, so its centre is a mean and needn't be a level. Weight in a distant band can pull a mark far out, and the centre too.", "The shares of the highest filled and the lowest empty state are means over any states that are degenerate with them. Those within 0.3 eV can differ, since a flatter band nearby can outweigh that state.", "The rest of the states lies in shells that aren't named, such as most elements' outer s, or in no orbital, as between the atoms. Most metals' empty p shells aren't projected on, so their neighbours' counts and shares take in part of that weight.", "The empty d shell of Ba is projected on for the shares, and not for the counts.", "The d shell of Ba is wide enough to take in part of the neighbours' states, so its weight in the filled states can be too high.", "These states are calculated without spin–orbit coupling, which would split Ba 5p.", "The remaining notes are on the crystal's structure and ground state.", "r²SCAN's large moments can open a gap in a chalcogenide or pnictide of Fe, Co or Ni that is really a metal, as FeSe is, though a real gap may also be over twice as wide.", "r²SCAN can choose the wrong magnetic order, or give one to a crystal that really has none."], "caution": "The crystal's structure or ground state is in some doubt; see the notes after the results.", "values": {"filled_shells": {"Ba 5p": {"electrons_per_atom": 6.0, "centre_eV": -13.76, "lower_mark_eV": -14.3, "upper_mark_eV": -13.0}, "Co 3d": {"electrons_per_atom": 7.5, "centre_eV": -2.84, "lower_mark_eV": -5.0, "upper_mark_eV": -0.7}, "S 3p": {"electrons_per_atom": 5.0, "centre_eV": -3.73, "lower_mark_eV": -5.8, "upper_mark_eV": -1.3}}, "shares_within_0.3_eV_of_the_valence_band_top_percent": {"Co 3d": 63, "S 3p": 33, "Ba 5d": 2, "the rest": 2}, "shares_within_0.3_eV_of_the_conduction_band_bottom_percent": {"Co 3d": 75, "S 3p": 11, "Ba 5d": 6, "the rest": 7}, "shares_of_the_highest_filled_state_percent": {"Co 3d": 58, "S 3p": 39, "Ba 5d": 2, "the rest": 2}, "shares_of_the_lowest_empty_state_percent": {"Co 3d": 64, "Ba 5d": 18, "S 3p": 9, "the rest": 9}}, "structure": {"cell": {"a": 8.892, "b": 11.063, "c": 5.395}, "sites": [["Ba", "4c", 0, 0.1873, 0.25], ["Co", "8e", 0.3411, 0, 0], ["S", "4c", 0, 0.6096, 0.25], ["S", "8g", 0.209, 0.8803, 0.25]], "relaxed_in": "r²SCAN", "starting_structure": "a calculated one from the Alexandria database"}, "ground_state": {"method": "r²SCAN", "program": "our DFT code", "energy_above_hull_meV_per_atom": 55, "magnetic_order": "antiferromagnetic", "kind_of_order_is_decided_in_this_method": false}, "notes_on_the_results": {"notes": ["The highest energy at which Ba 5p holds most of the states is −13.58 eV, and the next band begins 0.15 eV above that.", "The remaining notes are on the crystal's structure and ground state.", "The magnetic order is undecided, since the runs disagree on how the lowest states rank.", "In its magnetic order, a distortion strains the crystal by up to 0.3% and shifts atoms by up to 0.05 Å, which is averaged out in the structure that is given."]}, "run_times": {"this_property": ["Our DFT code, r²SCAN single point with density of states, 2 runs (24 atoms, 90 k-points, 352-point k-mesh for the density of states, spin-polarised): 1.9 to 2.1 min each on 16 vCPUs (AMD EPYC).", "Of these, the runs added for the analysis of the shells (methods run: r²SCAN) used 31 vCPU-minutes.", "Of these, the runs added for the analysis of the band edges (methods run: r²SCAN) used 34 vCPU-minutes.", "A calculation may also rest on runs that weren't added for it."]}}